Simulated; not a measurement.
{"formula": "Ti8In2C3N3", "space_group": "P-3m1", "property": "orbital make-up of the electronic states", "method": {"name": "r²SCAN, with Löwdin's projections of the states", "program": "our DFT code", "known_error": "In our tests on 61 crystals, our DFT code and VASP agreed within 0.05 eV on a centre and 1 point on a share nine times in ten, but another choice of orbitals often changes a share by 10 to 60% of itself, and typically moves a centre by 0.1 eV, or by 0.3 for an early metal's d and 0.7 for a metal's p."}, "notes": ["Our DFT code projects the states on free atoms' orbitals, made orthogonal by Löwdin's method, and our own script averages over energy, so counts and shares are approximate.", "A shell's centre is the mean energy of the middle 80% of its filled states, over all its element's atoms, and its marks are the means around their 10% and 90% points. Its count includes its share of the bonds, so a formally empty shell has one too.", "What a shell has below the lowest energy that is counted, as in the 2s bands of N, O and F, is left out, so its count can be short.", "Energies are from the Fermi level, and states are counted down to −12 eV, or −17 for In 5s. A shell may have gaps between its marks, so its centre is a mean and needn't be a level. Weight in a distant band can pull a mark far out, and the centre too.", "Densities of states are of both spins, and are converged to about 5%, except beside narrow peaks and in dips. Those at the Fermi level are averaged over about 0.1 eV, so beside a steep edge they take in its tail.", "The rest of the states lies in shells that aren't named, such as most elements' outer s, or in no orbital, as between the atoms. Most metals' empty p shells aren't projected on, so their neighbours' counts and shares take in part of that weight.", "These states are calculated without spin–orbit coupling, which would split In 5p."], "structure": {"cell": {"a": 3.073, "c": 23.864}, "sites": [["Ti", "2c", 0, 0, 0.1503], ["Ti", "2c", 0, 0, 0.3532], ["Ti", "2d", "1/3", "2/3", 0.05], ["Ti", "2d", "1/3", "2/3", 0.4484], ["In", "2d", "1/3", "2/3", 0.2527], ["C", "1a", 0, 0, 0], ["C", "2d", "1/3", "2/3", 0.8931], ["N", "1b", 0, 0, 0.5], ["N", "2d", "1/3", "2/3", 0.6018]], "relaxed_in": "r²SCAN", "starting_structure": "a calculated one from the Open Quantum Materials Database"}, "values": {"filled_shells": {"Ti 3d": {"electrons_per_atom": 2.7, "centre_eV": -2.99, "lower_mark_eV": -6.8, "upper_mark_eV": -0.5}, "In 5s": {"electrons_per_atom": 1.1, "centre_eV": -5.76, "lower_mark_eV": -9.1, "upper_mark_eV": -2.0}, "In 5p": {"electrons_per_atom": 2.3, "centre_eV": -3.13, "lower_mark_eV": -7.4, "upper_mark_eV": -1.1}, "C 2p": {"electrons_per_atom": 3.3, "centre_eV": -3.38, "lower_mark_eV": -5.0, "upper_mark_eV": -2.0}, "N 2p": {"electrons_per_atom": 4.2, "centre_eV": -5.48, "lower_mark_eV": -6.9, "upper_mark_eV": -4.0}}, "states_at_the_fermi_level_per_eV_per_atom": 0.35, "mean_states_per_eV_per_atom_in_ranges_from_the_fermi_level": {"−1.5 to 0 eV": 0.35, "−0.3 to 0 eV": 0.3, "0 to 0.3 eV": 0.34, "0 to 1.5 eV": 0.54}, "shares_at_the_fermi_level_percent": {"Ti 3d": 88, "In 5p": 4, "N 2p": 3, "C 2p": 1, "In 5s": 1, "the rest": 3}, "states_at_the_fermi_level_per_eV_per_atom_of_its_element": {"Ti 3d": 0.61, "In 5s": 0.019, "In 5p": 0.12, "C 2p": 0.027, "N 2p": 0.049}}, "ground_state": {"method": "r²SCAN", "program": "our DFT code", "energy_above_hull_meV_per_atom": 20, "magnetic_order": "none"}, "notes_on_the_results": {"notes": ["Within 1.5 eV of the Fermi level the density of states, per eV and atom and averaged over about 0.1 eV, is highest (0.91) at the upper end of that range. Within 1.5 eV of the Fermi level it is lowest (0.24) at −1.05 eV."]}, "run_times": {"this_property": ["Our DFT code, r²SCAN single point with density of states (16 atoms, 507 k-points, 1,875-point k-mesh for the density of states): 27 s on 16 vCPUs (AMD EPYC)."]}}